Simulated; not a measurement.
{"subject": "A step of wet etching: the Si–O bond of Si(OH)F₂–OSiH₃, attacked in water by H₃PO₄, with 2 further water molecules", "context": "The cluster is a free molecule that stands for one site of SiO₂, with no lattice to hold it. The etchant is met in hot phosphoric acid. Clusters and etchants are crossed systematically, so this needn't be a workable etch, and one step's rate isn't a film's etch rate.", "cluster_smiles": "O[Si:1](F)(F)[O:2][SiH3]", "etchant_smiles": "[OH:3]P(O)(O)=O", "numbered_atoms": "1 is the centre, 2 leaves it, and 3 or an atom like it attacks. Protons on N, O, S and halogens are free to move, so the names are of the starting forms.", "total_charge": 0, "method": {"search": "A learned potential (OrbMol-v2), with a correction for the solvent that we fitted to DFT, searched at random for the complexes, intermediates and saddles, with protons passing directly or by way of the other molecules. It kept only paths on which the named etchant breaks the named bond, though a water may bind the centre too, and which leave the cluster's other bonds whole. So an attack by another of the molecules, on another bond or on a capping group may be faster. Most of that search ran on a quicker network that we taught to copy the potential, which then refined the lowest. All structures are closed shells, so no path by way of radicals, or of the solid's own electrons and holes, was searched.", "structures_and_vibrations": "B3LYP-D4 in PySCF, in a C-PCM continuum of water with SMD's radii (but at least 2 Å for metals), then converged the lowest candidates, followed each saddle downhill to both its ends by relaxations in short steps, and gave the vibrations, by differences of its forces. Its basis is def2-SVP on H to F, and def2-TZVP on heavier atoms without the main groups' f functions, with diffuse functions on N, chalcogens and halogens. Every structure, vibration and energy here is from DFT or beyond. ", "energies": "Final energies are single points by PySCF, in the def2-TZVPD basis with density fitting, in SMD's continuum of water at 25 °C, with SMD18's radii for Br and I and at least 2 Å for each metal. Elements past Kr have def2's scalar-relativistic core potentials, and there is no other relativity, no spin–orbit coupling and no counterpoise correction. The second continuum is C-PCM, with 1.2 times the van der Waals radii (1.32 Å for H, and at least 2.4 Å for metals) and no surface tensions. The values in a vacuum are on the same structures. There most ions with two or more negative charges don't bind their last electrons, which only the basis holds in. CCSD(T) is a composite estimate of its basis limit in a vacuum, with ωB97M-V's solvation energy added: Hartree–Fock in quadruple zeta, MP2's correlation extrapolated from triple and quadruple zeta (both by PySCF), and Psi4's DLPNO-CCSD(T) less its local MP2 in triple zeta, with its normal cut-offs, but for a tight one on pairs and looser ones on triples. The bases are jun-cc-pV(n+d)Z for H, B to F and Al to Cl, cc-pwCVnZ for the d block, and aug-cc-pwCVnZ less its highest diffuse shell for the heavier p block, with core potentials from Cu on. The d block's outer cores and the heavier p block's d shells are correlated, and other cores are frozen. On 14 small reactions of ours, the local approximation was 0.014 eV (0.6% of their mean size) from canonical CCSD(T) on average, and at most 0.04 eV (3%), and bound every complex a little too weakly.", "charges_and_bond_orders": "Charges, Wiberg's bond orders (both in intrinsic atomic orbitals) and frontier levels are ωB97M-V's in SMD. Atoms are numbered by their lines in that point's own structure, and angles are in degrees.", "free_energies": "A free energy adds to each method's energy the zero-point and thermal terms of a rigid rotor and harmonic oscillator, with Grimme's free-rotor entropy for soft modes, at 1 mol/L. Each state is the lowest arrangement that was found for it, with no symmetry number or entropy of conformers, so values are for one bond. Changes of conformer and of hydrogen bonds, the moves of protons away from an intermediate's centre or within the reactants' and products' complexes, and a metal's uptake of water are all taken to be fast.", "barriers_and_rates": "The barrier is the largest rise in free energy along the path, from the separate reactants, their complex, or any intermediate that is reached before that rise's top. B3LYP-D4, with estimated thermal terms, judges which minima off the path are so reached. But where such a minimum seemed deep enough to raise the barrier, and its way in lay within about 30 kJ/mol of that top, ωB97M-V at 25 °C settles it for all methods. Every method's barrier is along the path that is lowest by ωB97M-V, which needn't be its own lowest. Rates are Eyring's, with no tunnelling or recrossing. The continuum is that of pure water at 25 °C at every temperature, which is a rough stand-in for a hot or concentrated bath, and its own entropy is counted in the energy. Bringing molecules together costs a gas's entropy here, so a barrier from the separate reactants probably grows too fast with temperature, by roughly 15 kJ/mol in 100 K, and these rates give no reliable activation energy."}, "known_errors": "These calculations missed their check against measurements, in every method. On 31 measured rates of molecules in water, ωB97M-V's barriers are 13 kJ/mol (17%) off on average, which is over a hundredfold in rate. It orders 49 of 53 clearly different pairs of molecules' rates rightly, but its differences are about as far off as the measured ones are large. Against 19 etch rates of Si, Ge and their compounds, each taken as one site's barrier, it's 27 kJ/mol (30%) off, and orders only 16 of 21 clear pairs rightly, so it doesn't predict selectivities. Its 22 activation energies are 30 kJ/mol (51%) too low on average. No molecule tested an oxidation, fluoride's attack on Si, or any bond of Si or Ge but Si–O, and nothing tested HfO₂, ZrO₂, a low-k film or any III–V compound but AlN. For Si–O bonds, ωB97M-V's barriers are 13 kJ/mol (19%) too high on average for four methylsiloxanes with H₃O⁺ and OH⁻, but 30 (30%) too low against six etch rates of silica. In our own tests, three new searches in place of the one, with an earlier and less thorough way of following them up, moved 102 barriers by 4 kJ/mol (6%) on average, 13 of them by over 10, and by at most 26. Converging and vibrating the structures again in a triple-zeta basis on every atom moved 21 smaller cases' barriers by 1.2 kJ/mol (1.4%) on average, and by at most 4. The forces leave out the grid's response. Adding it, on a finer grid, moved 34 structures' free energies by 0.3 kJ/mol on average (0.4% of a typical barrier), and by at most 3.", "separate_reactants": {"about": "The zero of every level is the cluster alone at 1 mol/L, and the etchant together with its waters at 1 mol/L, each in the continuum. The etchant's waters are arranged as in a further search, for forms with fewer hydrogen bonds, whose softer vibrations lower the free energy. ", "cluster": {"centre": "Si2", "centre's_charge": 2.09, "centre's_neighbours": [{"atoms": "Si2–O5", "group": "O(Si), which leaves", "length_ang": 1.585, "bond_order": 0.78, "charge": -1.02, "hydrogen_bonds_accepted": 0}, {"atoms": "Si2–O1", "group": "OH", "length_ang": 1.609, "bond_order": 0.79, "charge": -0.91, "hydrogen_bonds_accepted": 0, "angle_from_the_leaving_atom": 111}, {"atoms": "Si2–F3", "group": "F", "length_ang": 1.598, "bond_order": 0.64, "charge": -0.58, "hydrogen_bonds_accepted": 0, "angle_from_the_leaving_atom": 110}, {"atoms": "Si2–F4", "group": "F", "length_ang": 1.598, "bond_order": 0.64, "charge": -0.58, "hydrogen_bonds_accepted": 0, "angle_from_the_leaving_atom": 110}], "highest_filled_eV": -11.554, "lowest_empty_eV": 0.622, "imaginary_modes_counted_as_real_per_cm": ["61i"]}, "etchant_with_its_waters": {"molecules": "H₃PO₄ + 2 H₂O", "highest_filled_eV": -11.094}}, "mechanism": "associative: the centre takes a new group, and the bond breaks afterwards", "lowest_path_found": [{"point": "the reactants' complex", "molecules": "Si₂H₄O₂F₂ + H₃PO₄ + 2 H₂O", "free_energy_at_25_C_kJ_per_mol": {"ωB97M-V": 11.0, "PBE0-D3(BJ)": 7.0, "r²SCAN-D4": 5.9, "LC-ωPBE-D3(BJ)": 11.3, "ωB97M-V in C-PCM": 13.6}, "energy_without_thermal_terms_by_ωB97M-V_kJ_per_mol": -53.9, "centre": "Si2", "centre's_charge": 2.06, "centre's_neighbours": [{"atoms": "Si2–O5", "group": "O(Si), which leaves", "length_ang": 1.595, "bond_order": 0.76, "charge": -1.02, "hydrogen_bonds_accepted": 0}, {"atoms": "Si2–O1", "group": "OH", "length_ang": 1.599, "bond_order": 0.83, "charge": -0.93, "hydrogen_bonds_accepted": 0, "angle_from_the_leaving_atom": 117}, {"atoms": "Si2–F3", "group": "F", "length_ang": 1.603, "bond_order": 0.63, "charge": -0.58, "hydrogen_bonds_accepted": 0, "angle_from_the_leaving_atom": 109}, {"atoms": "Si2–F4", "group": "F", "length_ang": 1.601, "bond_order": 0.63, "charge": -0.58, "hydrogen_bonds_accepted": 0, "angle_from_the_leaving_atom": 108}]}, {"point": "saddle 1", "what": "Between the two ends of its descents, Si2–O11 forms.", "unstable_mode_per_cm": "119i", "that_mode_mostly_changes": ["Si2–O11"], "free_energy_at_25_C_kJ_per_mol": {"ωB97M-V": 25.3, "PBE0-D3(BJ)": 28.3, "r²SCAN-D4": 24.9, "LC-ωPBE-D3(BJ)": 29.1, "ωB97M-V in C-PCM": 27.1}, "energy_without_thermal_terms_by_ωB97M-V_kJ_per_mol": -43.4, "centre": "Si2", "centre's_charge": 2.0, "centre's_neighbours": [{"atoms": "Si2–O5", "group": "O(Si), which leaves", "length_ang": 1.621, "bond_order": 0.73, "charge": -1.02, "hydrogen_bonds_accepted": 0}, {"atoms": "Si2–O1", "group": "OH", "length_ang": 1.621, "bond_order": 0.79, "charge": -0.92, "hydrogen_bonds_accepted": 0, "angle_from_the_leaving_atom": 123}, {"atoms": "Si2–F3", "group": "F", "length_ang": 1.641, "bond_order": 0.57, "charge": -0.62, "hydrogen_bonds_accepted": 0, "angle_from_the_leaving_atom": 98}, {"atoms": "Si2–F4", "group": "F", "length_ang": 1.626, "bond_order": 0.59, "charge": -0.58, "hydrogen_bonds_accepted": 1, "angle_from_the_leaving_atom": 116}, {"atoms": "Si2–O11", "group": "O(P)", "length_ang": 2.194, "bond_order": 0.24, "charge": -0.99, "hydrogen_bonds_accepted": 0, "angle_from_the_leaving_atom": 83}], "other_imaginary_modes_counted_as_real_per_cm": ["14i"]}, {"point": "intermediate 1", "what": "an adduct", "molecules": "Si₂H₇PO₆F₂ + 2 H₂O", "free_energy_at_25_C_kJ_per_mol": {"ωB97M-V": 19.8, "PBE0-D3(BJ)": 16.5, "r²SCAN-D4": 12.6, "LC-ωPBE-D3(BJ)": 17.1, "ωB97M-V in C-PCM": 15.9}, "energy_without_thermal_terms_by_ωB97M-V_kJ_per_mol": -49.6, "centre": "Si2", "centre's_charge": 1.98, "centre's_neighbours": [{"atoms": "Si2–O5", "group": "O(Si), which leaves", "length_ang": 1.671, "bond_order": 0.66, "charge": -1.0, "hydrogen_bonds_accepted": 1}, {"atoms": "Si2–O1", "group": "OH", "length_ang": 1.665, "bond_order": 0.7, "charge": -0.87, "hydrogen_bonds_accepted": 1, "angle_from_the_leaving_atom": 121}, {"atoms": "Si2–F3", "group": "F", "length_ang": 1.7, "bond_order": 0.51, "charge": -0.63, "hydrogen_bonds_accepted": 0, "angle_from_the_leaving_atom": 92}, {"atoms": "Si2–F4", "group": "F", "length_ang": 1.628, "bond_order": 0.6, "charge": -0.59, "hydrogen_bonds_accepted": 0, "angle_from_the_leaving_atom": 118}, {"atoms": "Si2–O11", "group": "O(P)", "length_ang": 1.809, "bond_order": 0.47, "charge": -0.97, "hydrogen_bonds_accepted": 0, "angle_from_the_leaving_atom": 91}], "imaginary_modes_counted_as_real_per_cm": ["25i"]}, {"point": "saddle 2", "what": "Between the two ends of its descents, H21 moves from O12 to O5.", "unstable_mode_per_cm": "570i", "that_mode_mostly_changes": ["O12–H21", "O5–H21"], "free_energy_at_25_C_kJ_per_mol": {"ωB97M-V": 50.2, "PBE0-D3(BJ)": 46.1, "r²SCAN-D4": 40.5, "LC-ωPBE-D3(BJ)": 45.9, "ωB97M-V in C-PCM": 53.8}, "energy_without_thermal_terms_by_ωB97M-V_kJ_per_mol": -21.2, "note": "By ωB97M-V, with the thermal terms, it lies under a neighbouring minimum, and so is no barrier from that side.", "centre": "Si2", "centre's_charge": 1.98, "centre's_neighbours": [{"atoms": "Si2–O5", "group": "OH(Si), which leaves", "length_ang": 1.821, "bond_order": 0.46, "charge": -0.91, "hydrogen_bonds_accepted": 0}, {"atoms": "Si2–O1", "group": "OH", "length_ang": 1.662, "bond_order": 0.71, "charge": -0.88, "hydrogen_bonds_accepted": 1, "angle_from_the_leaving_atom": 87}, {"atoms": "Si2–F3", "group": "F", "length_ang": 1.629, "bond_order": 0.61, "charge": -0.59, "hydrogen_bonds_accepted": 0, "angle_from_the_leaving_atom": 88}, {"atoms": "Si2–F4", "group": "F", "length_ang": 1.676, "bond_order": 0.54, "charge": -0.63, "hydrogen_bonds_accepted": 0, "angle_from_the_leaving_atom": 177}, {"atoms": "Si2–O11", "group": "O(P)", "length_ang": 1.68, "bond_order": 0.61, "charge": -0.97, "hydrogen_bonds_accepted": 0, "angle_from_the_leaving_atom": 92}], "other_changing_bonds": [{"atoms": "O5–H21", "length_ang": 1.197, "bond_order": 0.42}, {"atoms": "O12–H21", "length_ang": 1.222, "bond_order": 0.4}]}, {"point": "intermediate 2", "what": "an adduct", "molecules": "Si₂H₇PO₆F₂ + 2 H₂O", "free_energy_at_25_C_kJ_per_mol": {"ωB97M-V": 51.1, "PBE0-D3(BJ)": 49.3, "r²SCAN-D4": 45.4, "LC-ωPBE-D3(BJ)": 48.6, "ωB97M-V in C-PCM": 53.1}, "energy_without_thermal_terms_by_ωB97M-V_kJ_per_mol": -25.1, "centre": "Si2", "centre's_charge": 1.99, "centre's_neighbours": [{"atoms": "Si2–O5", "group": "OH(Si), which leaves", "length_ang": 1.871, "bond_order": 0.41, "charge": -0.86, "hydrogen_bonds_accepted": 0}, {"atoms": "Si2–O1", "group": "OH", "length_ang": 1.656, "bond_order": 0.71, "charge": -0.88, "hydrogen_bonds_accepted": 1, "angle_from_the_leaving_atom": 85}, {"atoms": "Si2–F3", "group": "F", "length_ang": 1.623, "bond_order": 0.61, "charge": -0.59, "hydrogen_bonds_accepted": 0, "angle_from_the_leaving_atom": 86}, {"atoms": "Si2–F4", "group": "F", "length_ang": 1.666, "bond_order": 0.55, "charge": -0.63, "hydrogen_bonds_accepted": 0, "angle_from_the_leaving_atom": 176}, {"atoms": "Si2–O11", "group": "O(P)", "length_ang": 1.667, "bond_order": 0.63, "charge": -0.97, "hydrogen_bonds_accepted": 0, "angle_from_the_leaving_atom": 91}]}, {"point": "saddle 3", "what": "Between the two ends of its descents, Si2–O5 breaks.", "unstable_mode_per_cm": "40i", "that_mode_mostly_changes": ["Si2–O5"], "free_energy_at_25_C_kJ_per_mol": {"ωB97M-V": 49.8, "PBE0-D3(BJ)": 47.8, "r²SCAN-D4": 45.1, "LC-ωPBE-D3(BJ)": 49.8, "ωB97M-V in C-PCM": 50.3}, "energy_without_thermal_terms_by_ωB97M-V_kJ_per_mol": -20.8, "note": "By ωB97M-V, with the thermal terms, it lies under a neighbouring minimum, and so is no barrier from that side.", "centre": "Si2", "centre's_charge": 2.01, "centre's_neighbours": [{"atoms": "Si2–O5", "group": "OH(Si), which leaves", "length_ang": 2.103, "bond_order": 0.28, "charge": -0.86, "hydrogen_bonds_accepted": 0}, {"atoms": "Si2–O1", "group": "OH", "length_ang": 1.628, "bond_order": 0.78, "charge": -0.9, "hydrogen_bonds_accepted": 0, "angle_from_the_leaving_atom": 86}, {"atoms": "Si2–F3", "group": "F", "length_ang": 1.613, "bond_order": 0.62, "charge": -0.57, "hydrogen_bonds_accepted": 0, "angle_from_the_leaving_atom": 82}, {"atoms": "Si2–F4", "group": "F", "length_ang": 1.636, "bond_order": 0.58, "charge": -0.61, "hydrogen_bonds_accepted": 0, "angle_from_the_leaving_atom": 177}, {"atoms": "Si2–O9", "group": "O(P)", "length_ang": 1.652, "bond_order": 0.66, "charge": -0.98, "hydrogen_bonds_accepted": 0, "angle_from_the_leaving_atom": 85}]}, {"point": "the products' complex", "molecules": "SiH₃PO₅F₂ + SiH₄O + 2 H₂O", "free_energy_at_25_C_kJ_per_mol": {"ωB97M-V": 37.0, "PBE0-D3(BJ)": 28.9, "r²SCAN-D4": 29.0, "LC-ωPBE-D3(BJ)": 36.6, "ωB97M-V in C-PCM": 41.1}, "energy_without_thermal_terms_by_ωB97M-V_kJ_per_mol": -35.3, "centre": "Si2", "centre's_charge": 2.08, "centre's_neighbours": [{"atoms": "Si2–O5", "group": "OH(Si), which leaves", "length_ang": 3.928, "bond_order": 0, "charge": -0.88, "hydrogen_bonds_accepted": 1}, {"atoms": "Si2–O1", "group": "OH", "length_ang": 1.589, "bond_order": 0.85, "charge": -0.93, "hydrogen_bonds_accepted": 0}, {"atoms": "Si2–F3", "group": "F", "length_ang": 1.595, "bond_order": 0.64, "charge": -0.57, "hydrogen_bonds_accepted": 0}, {"atoms": "Si2–F4", "group": "F", "length_ang": 1.592, "bond_order": 0.65, "charge": -0.57, "hydrogen_bonds_accepted": 0}, {"atoms": "Si2–O9", "group": "O(P)", "length_ang": 1.615, "bond_order": 0.71, "charge": -0.99, "hydrogen_bonds_accepted": 0}], "imaginary_modes_counted_as_real_per_cm": ["48i"]}], "barrier": {"at_25_C_kJ_per_mol": {"ωB97M-V": 51.1, "PBE0-D3(BJ)": 49.3, "r²SCAN-D4": 45.4, "LC-ωPBE-D3(BJ)": 49.8, "ωB97M-V in C-PCM": 53.8}, "range_over_the_methods_kJ_per_mol": 8.4, "that_range_as_percent_of_ωB97M-V's_barrier": 16, "by_ωB97M-V_it_runs": "from the separate reactants to intermediate 2", "its_parts_by_ωB97M-V_kJ_per_mol": {"energy_in_a_vacuum": -66.8, "the_continuum": 41.6, "zero_point_energy": 13.4, "thermal_enthalpy": -5.0, "minus_T_times_entropy": 67.9}, "the_same_rise_by_the_structures'_B3LYP-D4_kJ_per_mol": 48.1}, "rates": [{"celsius": 25, "barrier_by_ωB97M-V_kJ_per_mol": 51.1, "log10_of_the_rate_per_second_with_1_mol_per_L_of_etchant": {"ωB97M-V": 3.8, "PBE0-D3(BJ)": 4.2, "r²SCAN-D4": 4.8, "LC-ωPBE-D3(BJ)": 4.1, "ωB97M-V in C-PCM": 3.4}, "log10_of_the_dilute_rate_constant_from_the_separate_reactants_by_ωB97M-V_L_per_mol_s": 3.8}, {"celsius": 80, "barrier_by_ωB97M-V_kJ_per_mol": 62.9, "log10_of_the_rate_per_second_with_1_mol_per_L_of_etchant": {"ωB97M-V": 3.6, "PBE0-D3(BJ)": 3.8, "r²SCAN-D4": 4.4, "LC-ωPBE-D3(BJ)": 3.8, "ωB97M-V in C-PCM": 3.1}}, {"celsius": 160, "barrier_by_ωB97M-V_kJ_per_mol": 80.5, "log10_of_the_rate_per_second_with_1_mol_per_L_of_etchant": {"ωB97M-V": 3.3, "PBE0-D3(BJ)": 3.5, "r²SCAN-D4": 4.0, "LC-ωPBE-D3(BJ)": 3.6, "ωB97M-V in C-PCM": 2.8}}], "net_reaction": {"about": "That bond's reaction with the neutral reagent, between separate molecules in the continuum with no explicit water, each at 1 mol/L but for water, which is pure. Against eight measured equilibria, ωB97M-V's net reactions are 28 kJ/mol (109%) too favourable for the four in which HF replaces a borate's OH, and 6 (47%) off on average for the rest.", "smiles": "O=P(O)(O)O + O[Si](F)(F)O[SiH3] >> O=P(O)(O)O[Si](O)(F)F + O[SiH3]", "free_energy_at_25_C_kJ_per_mol": {"ωB97M-V": 23.0, "PBE0-D3(BJ)": 22.6, "r²SCAN-D4": 22.3, "LC-ωPBE-D3(BJ)": 23.1, "CCSD(T)": 23.3, "ωB97M-V in C-PCM": 24.6}, "energy_without_thermal_terms_by_ωB97M-V_kJ_per_mol": 20.0}, "other_saddles_or_held_points": {"about": "These are the structures' own B3LYP-D4 energies, with no thermal terms, above the reactants' complex. None is on the paths above.", "list": [{"between": ["intermediate 1", "an adduct"], "is_a_saddle": true, "energy_kJ_per_mol": 47.5, "changing_bonds_ang": ["O–H 1.48", "Si–O 2.73", "O–H 1.05"]}, {"between": ["an adduct", "an adduct"], "is_a_saddle": true, "energy_kJ_per_mol": 51.5, "changing_bonds_ang": ["O–H 1.18", "O–H 1.06", "O–H 1.24", "O–H 1.45"]}, {"between": ["the products' complex", "an adduct"], "is_a_saddle": true, "energy_kJ_per_mol": 63.3, "changing_bonds_ang": ["Si–O 2.49", "O–H 1.05", "O–H 1.45"]}, {"between": ["the products' complex", "intermediate 1"], "is_a_saddle": true, "energy_kJ_per_mol": 64.0, "changing_bonds_ang": ["Si–O 2.33"]}]}, "starts_in_the_search": 10450, "series": ["Si–OSiH₃, with OH or F on the centre, in which what changes is the number of F groups on the centre", "Si(OH)F₂–OSiH₃ with each etchant"], "structures_ang": {"the separate cluster": ["O -1.799 0.250 1.042", "Si -0.204 0.268 1.256", "F 0.288 1.692 1.790", "F 0.234 -0.749 2.408", "O 0.548 -0.094 -0.092", "Si 0.784 -0.392 -1.704", "H -2.414 0.453 1.764", "H -0.520 -0.711 -2.328", "H 1.712 -1.537 -1.819", "H 1.371 0.819 -2.318"], "the reactants' complex": ["O -0.740 -3.231 0.768", "Si -1.151 -2.875 -0.736", "F 0.122 -2.802 -1.707", "F -1.965 -4.140 -1.282", "O -2.060 -1.581 -0.950", "Si -2.341 0.038 -1.128", "O 0.082 1.166 2.114", "P 0.744 -0.163 1.660", "O 2.284 0.086 1.962", "O 0.596 -0.350 0.110", "O 0.170 -1.347 2.348", "O 0.622 3.199 0.671", "O 1.472 1.583 -1.418", "H -0.396 -2.528 1.396", "H -2.320 0.693 0.196", "H -3.685 0.171 -1.735", "H -1.325 0.632 -2.024", "H 0.314 2.014 1.571", "H 2.877 -0.643 1.706", "H 0.970 0.370 -0.491", "H 1.344 3.744 1.023", "H 0.985 2.770 -0.138", "H 0.987 1.634 -2.259", "H 2.413 1.561 -1.658"], "saddle 1": ["O -0.011 -0.745 2.717", "Si 0.465 -1.675 1.478", "F 0.903 -2.975 2.378", "F 1.952 -1.416 0.872", "O -0.573 -2.430 0.489", "Si -1.507 -2.158 -0.850", "O 0.080 1.903 -1.564", "P 0.742 1.210 -0.346", "O 2.179 0.794 -0.860", "O 0.946 2.345 0.706", "O -0.017 0.048 0.210", "O -0.637 1.972 2.727", "O -0.170 0.622 -3.765", "H -0.291 0.186 2.583", "H -2.535 -1.126 -0.597", "H -0.671 -1.788 -2.015", "H -2.177 -3.449 -1.136", "H -0.006 1.363 -2.435", "H 2.566 0.055 -0.351", "H 0.338 2.275 1.515", "H -0.379 2.359 3.580", "H -1.551 2.264 2.574", "H -0.273 -0.330 -3.599", "H 0.629 0.696 -4.312"], "intermediate 1": ["O -0.034 -1.429 -2.055", "Si -1.042 -0.783 -0.898", "F -2.318 -0.618 -2.008", "F -1.968 -1.749 0.029", "O -1.047 0.856 -0.573", "Si -1.992 2.087 -1.197", "O 1.540 -0.768 2.510", "P 1.368 -0.287 1.055", "O 0.974 1.233 1.076", "O 2.756 -0.487 0.417", "O 0.283 -1.042 0.306", "O -0.420 -0.453 4.097", "O 2.651 -0.971 -2.038", "H -0.429 -1.494 -2.938", "H -1.508 3.317 -0.530", "H -3.418 1.868 -0.872", "H -1.800 2.201 -2.660", "H 0.739 -0.623 3.149", "H 0.182 1.371 0.484", "H 2.760 -0.656 -0.625", "H -0.546 0.480 4.337", "H -1.250 -0.714 3.664", "H 2.835 -0.188 -2.581", "H 1.682 -1.152 -2.147"], "saddle 2": ["O -0.146 2.136 -0.647", "Si 0.779 0.847 -1.143", "F 2.393 0.833 -1.362", "F 0.553 1.200 -2.767", "O 1.095 0.529 0.621", "Si 0.665 1.466 1.955", "O -1.630 -1.270 0.470", "P -0.636 -1.837 -0.589", "O -1.469 -2.466 -1.783", "O 0.309 -2.798 0.037", "O 0.043 -0.651 -1.333", "O 2.331 -1.489 1.097", "O -2.770 0.976 -0.035", "H -0.439 2.735 -1.351", "H -0.801 1.525 2.107", "H 1.262 0.751 3.106", "H 1.247 2.819 1.847", "H -2.145 -0.416 0.235", "H -1.954 -3.279 -1.557", "H 1.678 -2.156 0.726", "H 1.769 -0.430 0.860", "H 3.145 -1.562 0.570", "H -1.997 1.553 -0.205", "H -3.280 0.986 -0.860"], "intermediate 2": ["O -0.131 2.112 -0.607", "Si 0.743 0.814 -1.148", "F 2.354 0.769 -1.339", "F 0.519 1.178 -2.758", "O 1.069 0.496 0.667", "Si 0.657 1.453 2.012", "O -1.701 -1.260 0.493", "P -0.723 -1.848 -0.559", "O -1.681 -2.475 -1.655", "O 0.228 -2.825 0.022", "O -0.012 -0.664 -1.299", "O 2.356 -1.587 1.114", "O -2.779 1.013 0.030", "H -0.411 2.747 -1.285", "H -0.808 1.525 2.145", "H 1.249 0.721 3.153", "H 1.267 2.789 1.879", "H -2.184 -0.378 0.277", "H -1.232 -2.963 -2.368", "H 1.692 -2.214 0.725", "H 1.680 -0.351 0.868", "H 3.156 -1.669 0.571", "H -2.004 1.582 -0.148", "H -3.304 1.035 -0.787"], "saddle 3": ["O 0.704 2.467 1.125", "Si 0.044 1.737 -0.172", "F 0.080 2.441 -1.623", "F -1.501 2.167 0.155", "O 2.014 1.231 -0.704", "Si 2.948 1.833 -1.975", "O -0.174 -2.348 -0.589", "P 0.425 -1.237 0.316", "O -0.238 0.109 -0.180", "O -0.054 -1.433 1.791", "O 1.908 -1.174 0.237", "O -2.687 -2.679 -0.334", "O -2.657 -1.334 2.096", "H 1.667 2.415 1.215", "H 4.314 1.297 -1.789", "H 2.393 1.390 -3.272", "H 2.925 3.304 -1.861", "H -1.198 -2.492 -0.533", "H -3.198 -2.204 -1.009", "H 2.211 0.302 -0.362", "H -2.852 -2.197 0.509", "H -1.052 -1.389 1.951", "H -3.016 -1.780 2.881", "H -3.007 -0.428 2.128"], "the products' complex": ["O 0.912 0.147 -2.451", "Si 1.856 0.676 -1.287", "F 1.406 2.108 -0.747", "F 3.315 0.913 -1.881", "O -1.061 0.977 1.327", "Si -1.755 2.197 0.432", "O 1.154 -1.828 1.772", "P 2.049 -0.566 1.541", "O 1.961 -0.337 -0.034", "O 1.364 0.687 2.182", "O 3.426 -0.755 2.018", "O -1.214 -1.605 0.696", "O -1.088 -1.515 -2.025", "H 0.143 -0.477 -2.296", "H -1.037 3.437 0.797", "H -1.622 1.918 -1.018", "H -3.193 2.324 0.771", "H 0.227 -1.801 1.363", "H -1.210 -1.661 -0.293", "H -1.255 0.027 1.098", "H -1.930 -2.181 1.008", "H 0.407 0.866 1.890", "H -1.922 -1.184 -2.399", "H -0.934 -2.369 -2.463"]}, "run_times": ["search by a learned potential (OrbMol-v2) plus a model of solvation (24 atoms): 509 s on 32 vCPUs (AMD EPYC).", "convergence of saddles, with the descents to their ends, by B3LYP-D4 in C-PCM water, in PySCF, 8 runs (24 atoms): 620 to 1,968 s each on 8 vCPUs (AMD EPYC, Intel Xeon).", "relaxation of the lowest candidates by B3LYP-D4 in C-PCM water, in PySCF, 4 runs (24 atoms): 353 to 501 s each on 8 vCPUs (AMD EPYC, Intel Xeon).", "vibrations by B3LYP-D4 in C-PCM water, in PySCF, 9 runs (12 to 24 atoms): 88 to 983 s each on 16 vCPUs (AMD EPYC, Intel Xeon).", "def2-TZVPD single points in PySCF, in four functionals in SMD water, and in ωB97M-V also in C-PCM and a vacuum, 17 runs (6 to 24 atoms): 39 to 1,395 s each on 4 vCPUs (AMD EPYC, Intel Xeon).", "search by a learned potential (OrbMol-v2) plus a model of solvation, 3 runs (6 to 10 atoms): 18 to 237 s each on 4 vCPUs (AMD EPYC, Intel Xeon).", "relaxation of the lowest candidates by B3LYP-D4 in C-PCM water, in PySCF, 5 runs (6 to 14 atoms): 17 to 294 s each on 4 vCPUs (AMD EPYC).", "vibrations by B3LYP-D4 in C-PCM water, in PySCF, 3 runs (6 to 10 atoms): 21 to 150 s each on 4 vCPUs (AMD EPYC, Intel Xeon).", "search by a learned potential (OrbMol-v2) plus a model of solvation, 2 runs (12 to 14 atoms): 117 to 445 s each on 16 vCPUs (AMD EPYC)."]}